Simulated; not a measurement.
{"formula": "Ga2GeO5", "space_group": "Cmcm", "property": "point defect", "of": {"defect": "interstitial Ge"}, "method": {"name": "HSE06 supercell at one k-point, with the atoms held where r²SCAN left them after a search in PBEsol, and corrected for its size", "program": "VASP 6.6.1, with our DFT code for the band gap and the permittivities, and pydefect 0.10.1 for the correction"}, "notes": ["Charges from +4 to 0 were calculated, in a supercell of 80 atoms whose images lie 9.6 Å apart. There, at one mean-value k-point, away from Γ, VASP relaxed 19 defect structures with PBEsol, and then, with r²SCAN, the best at each charge that the defect held. A relaxation stops, often at its first step in the second functional, once it is predicted to gain under 4 meV more in the first or 8 meV in the second, and that gain is counted. One that runs out of steps may have up to 50 meV left. The size correction (after Kumagai and Oba) uses a static permittivity of 10 to 36 by axis.", "Only its likeliest places were calculated, so a lower one may have been missed. Only the nearest neighbours are listed, so longer bonds may be left out.", "The remaining notes are on the crystal's structure and ground state.", "The gap in r²SCAN is typically 20 to 30% too narrow, by our tests."], "caution": "Some of these results are doubtful; see the notes after them.", "values": {"host_band_gap_eV": 4.55, "stable_charges": [4, 2, 1, 0], "further_charges_may_be_stable": true, "transition_levels": [{"charges": "+4/+2", "above_valence_band_eV": 2.66, "below_conduction_band_eV": 1.89}, {"charges": "+2/+1", "above_valence_band_eV": 4.48, "below_conduction_band_eV": 0.07, "kind": "shallow donor"}, {"charges": "+1/0", "above_valence_band_eV": 4.53, "below_conduction_band_eV": 0.02, "kind": "shallow donor"}]}, "structure": {"cell": {"a": 3.65, "b": 9.767, "c": 9.594}, "sites": [["Ga", "8f", 0, 0.133, 0.0678], ["Ge", "4c", 0, 0.8149, 0.25], ["O", "4c", 0, 0.2566, 0.25], ["O", "8f", 0, 0.0549, 0.6157], ["O", "8f", 0, 0.3112, 0.589]], "relaxed_in": "r²SCAN", "starting_structure": "a calculated one from the Alexandria database"}, "ground_state": {"method": "r²SCAN", "program": "our DFT code", "energy_above_hull_meV_per_atom": 56, "magnetic_order": "none"}, "notes_on_the_results": {"notes": ["VASP then ran HSE06 on five of the defect's structures and on the perfect cell, with the atoms held. Those are the states that were stable in r²SCAN or might become so, and the hybrid hasn't tested any other charge. The valence-band top is the perfect cell's highest level, moved by r²SCAN's step from its k-point to the true top, and the gap of 4.5 eV is HSE06's by our DFT code.", "As the Fermi level rises through the gap, the defect's charge goes from +4 to +2, then +1, then 0. (+4/+2) lies 2.66 eV above the valence-band top and 1.89 eV below the conduction-band bottom. It takes more than one electron at once (negative U), and there the charge +3 lies 0.50 eV higher. (+2/+1) is shallow: no deeper state of its electron was found, and a hydrogen-like model with a calculated band mass of 0.28 free-electron masses binds it by roughly 0.065 eV. (+1/0) is shallow: no deeper state of its electron was found, and a hydrogen-like model with a calculated band mass of 0.28 free-electron masses binds it by roughly 0.016 eV. No negative state was found to be stable in the gap.", "Counting from the valence-band top, the study from r²SCAN's energies, in the same gap, has (+4/+2) at 2.63 eV; (+2/+1) shallow, about 0.065 eV from the conduction-band bottom by a hydrogen-like model; (+1/0) shallow, about 0.016 eV from the conduction-band bottom by a hydrogen-like model.", "At a charge of +2, it has 7 O at 2.18 to 2.49 Å. At a charge of +4, it has 6 O at 1.96 Å.", "In HSE06 some of the charge is in a band at a charge of +1, so that state is left out.", "No run was made at a negative charge, since the search stops where PBEsol shows no level of the defect's own for more electrons, so such a state isn't ruled out. No search was made for a distortion that traps its electron on the host's atoms, and one so light is taken to stay free.", "These further numbers aren't settled. A state at a charge of +1 isn't counted, since some of the charge is in a band. If it is counted, then by HSE06's own states, at +4, +3, +2, +1 and 0, (+2/+1) lies 0.55 eV inside the conduction band. The energy of so spread an electron depends on the cell. At its one k-point, the perfect crystal's lowest empty level lies 0.81 eV above the conduction-band bottom, and the electron gains up to 0.15 eV by exchange with itself.", "A shallow level's depth isn't the hybrid's own, since the model takes its mass and permittivity from the study in r²SCAN. HSE06 often makes so wide a gap too narrow, by a few tenths of an eV or, in the widest, by over 2 eV, so levels may lie further from one edge or both than is given, and one just inside the true gap may be missed."], "on_the_method": {"known_error": "This sort of defect wasn't checked systematically, but donors' levels deeper than 0.1 eV were 0.3 eV from measured ones on average, and anion vacancies' 0.5 eV."}}, "run_times": {"this_property": ["Our DFT code, r²SCAN single point (16 atoms, 81 k-points): 7 s on 4 vCPUs (AMD EPYC).", "Our DFT code, HSE06 single point with band energies (16 atoms, 30 k-points, bands at 3 k-points): 43 s on 16 vCPUs (AMD EPYC).", "Our DFT code, r²SCAN single point with band energies (16 atoms, 108 k-points, bands at 4 k-points): 9 s on 4 vCPUs (AMD EPYC).", "Our DFT code, r²SCAN DFPT Γ-point phonons, permittivity and Born charges with their ground state (16 atoms, 81 k-points, further k-points of its own for the field's response): 37 s on 16 vCPUs (AMD EPYC).", "pydefect, finite-size charge corrections, 22 runs: 2 to 4 s each on 4 vCPUs (AMD EPYC), summing to 67 s.", "Its runs, timed or not, include those on the perfect crystal, and the semilocal search for the defect's structures."]}}